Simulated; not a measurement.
{"formula": "Mg2ZnSe2S", "space_group": "Cmc2_1", "property": "Seebeck coefficient against doping and temperature", "of": {"carriers": "electrons"}, "method": {"name": "Boltzmann equation at a constant relaxation time, on HSE06's bands with spin–orbit coupling, as our own script fitted them to its levels and r²SCAN's", "program": "The DFT code and BoltzTraP2 26.3.1"}, "notes": ["BoltzTraP2 interpolated the bands from 103 k-points that symmetry leaves distinct, and misses further points near the edges by about 1 meV.", "Each mass is that of one parabolic band with as many electrons and the same conductivity or Seebeck coefficient.", "The values without an axis are for grains of all orientations side by side.", "While one sign of carrier conducts, the coefficient depends on how the relaxation time changes with energy, and not on its length. The second set of values has scattering in proportion to the density of states, which in doped crystals missed measurements by more, nearly always falling short, and sometimes had the wrong sign.", "The highest power factor is sought among the dopings of 10¹⁷ to 10²¹ per cm³ that give the coefficient the carriers' own sign, and leave the Fermi level within 0.5 eV of the gap.", "Doping only moves the Fermi level in the static crystal's bands, which is crude at 10²¹ per cm³. Phonon drag and polarons are left out, and whether the crystal can be so doped or so heated isn't calculated.", "The remaining notes are on the crystal's structure and ground state.", "The gap in r²SCAN is typically 20 to 30% too narrow, by our tests."], "caution": "Some of these results are doubtful; see the notes after them.", "structure": {"cell": {"a": 12.335, "b": 7.063, "c": 6.575}, "sites": [["Mg", "8b", 0.1598, 0.1744, 0], ["Zn", "4a", 0, 0.3483, 0.4813], ["Se", "8b", 0.1596, 0.1752, 0.6086], ["S", "4a", 0, 0.3472, 0.1233]], "relaxed_in": "r²SCAN", "starting_structure": "a calculated one from the Alexandria database"}, "values": {"net_doping_per_cm3": [1e+18, 1e+19, 1e+20, 1e+21], "seebeck_coefficient_microvolt_per_K": {"300 K": [-292, -119, -31, null], "600 K": [-381, -193, -60, null], "900 K": [-435, -243, -88, null]}, "seebeck_coefficient_with_scattering_by_density_of_states_microvolt_per_K": {"300 K": [-245, -84, -14, null], "600 K": [-331, -148, -30, null], "900 K": [-382, -192, -48, null]}, "seebeck_coefficient_by_axis_microvolt_per_K": {"a": {"300 K": [-293, -119, -31, null], "600 K": [-381, -193, -61, null], "900 K": [-435, -243, -89, null]}, "b": {"300 K": [-292, -119, -31, null], "600 K": [-381, -193, -61, null], "900 K": [-435, -243, -89, null]}, "c": {"300 K": [-292, -119, -30, null], "600 K": [-381, -193, -60, null], "900 K": [-435, -243, -88, null]}}, "conductivity_over_relaxation_time_1e18_per_ohm_m_s": {"300 K": [0.13, 1.3, 11, null], "600 K": [0.13, 1.3, 11, null], "900 K": [0.12, 1.2, 11, null]}, "conductivity_over_relaxation_time_by_axis_1e18_per_ohm_m_s": {"a": {"300 K": [0.13, 1.2, 11, null], "600 K": [0.12, 1.2, 10, null], "900 K": [0.12, 1.2, 10, null]}, "b": {"300 K": [0.13, 1.3, 11, null], "600 K": [0.12, 1.2, 11, null], "900 K": [0.12, 1.2, 10, null]}, "c": {"300 K": [0.14, 1.4, 12, null], "600 K": [0.14, 1.3, 12, null], "900 K": [0.13, 1.3, 11, null]}}, "fermi_level_above_the_conduction_band_bottom_eV": {"300 K": [-0.02, 0.07, 0.34, null], "600 K": [-0.1, 0.04, 0.33, null], "900 K": [-0.2, 0.0, 0.32, null]}, "conductivity_mass_in_electron_masses": {"300 K": [0.21, 0.22, 0.25, null], "600 K": [0.22, 0.23, 0.26, null], "900 K": [0.23, 0.23, 0.27, null]}, "seebeck_mass_in_electron_masses": {"300 K": [0.21, 0.21, 0.22, null], "600 K": [0.21, 0.21, 0.22, null], "900 K": [0.21, 0.21, 0.22, null]}, "highest_power_factor_over_relaxation_time_1e10_W_per_m_K2_s": {"300 K": 1.9, "600 K": 5.1, "900 K": 9.1}, "doping_at_that_power_factor_per_cm3": {"300 K": 8e+18, "600 K": 2e+19, "900 K": 4e+19}, "seebeck_coefficient_at_that_power_factor_microvolt_per_K": {"300 K": -136, "600 K": -134, "900 K": -136}, "gap_of_these_bands_eV": 3.45}, "ground_state": {"method": "r²SCAN", "program": "dft", "energy_above_hull_meV_per_atom": 30, "magnetic_order": "none"}, "notes_on_the_results": {"notes": ["The bands are r²SCAN's, corrected by a fit to HSE06's own levels at 38 k-points. Near the edges the fit misses a point that is left out of it by about 1 meV, on average.", "The bands have a gap of 3.45 eV, against a gap of 3.06 eV in r²SCAN with spin–orbit coupling.", "Within 0.3 eV of their bottom, the conduction bands have minima at Γ (one valley).", "A null Seebeck coefficient at one doping is where the Fermi level would lie over 0.5 eV beyond the gap, which wasn't calculated."], "on_the_method": {"known_error": "In our only tests with gaps over 1 eV in r²SCAN, on three oxides and TiCoSb, whose gaps reach 2.2 eV, it fell short of all 14 measured coefficients, typically by a third."}}, "run_times": {"this_property": ["r²SCAN+SOC single point with band energies, 5 runs (12 atoms, 36 k-points): from 16 s (bands at 4 k-points) to 47 s (bands at 58 k-points) on 16 vCPUs (AMD EPYC), summing to 2.2 min.", "Gaussian-process model of a hybrid's correction to the bands, 3 runs: 1 to 2 s each on 4 vCPUs (Intel Xeon), summing to 4 s.", "HSE06+SOC single point with band energies, 4 runs (12 atoms, 3×3×3 k-mesh, light settings): from 1.8 min (bands at 6 k-points) to 2.9 min (bands at 9 k-points) on 32 vCPUs (AMD EPYC), summing to 9.3 min.", "BoltzTraP2, band interpolation and Boltzmann transport (12 atoms, 20 bands, 103 irreducible k-points): 10 s on 4 vCPUs (Intel Xeon).", "BoltzTraP2, band interpolation and search for valleys (12 atoms, 20 bands, 103 irreducible k-points): 6 s on 4 vCPUs (Intel Xeon).", "Together these used 5.6 vCPU-hours."]}}